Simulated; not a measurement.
{"formula": "Ca2CuPo4O10Cl2", "space_group": "P-1", "property": "orbital make-up of the electronic states", "method": {"name": "r²SCAN+U (U = 3 eV on Cu), with Löwdin's projections of the states", "program": "our DFT code", "known_error": "In our tests on eleven compounds of Cr to Ni, VASP's U, which acts on other orbitals than our DFT code's, gave the d states 1 to 9 points more of the valence edge, in one made the lowest empty state another band's, and moved the d states' centre up by up to 0.4 eV and the anion's p down by up to 0.6 in the five where those were compared, while another choice of orbitals often changes a share by 10 to 60% of itself."}, "notes": ["Our DFT code projects the states on free atoms' orbitals, made orthogonal by Löwdin's method, and our own script averages over energy, so counts and shares are approximate.", "A shell's centre is the mean energy of the middle 80% of its filled states, over all its element's atoms, and its marks are the means around their 10% and 90% points. Its count includes its share of the bonds, so a formally empty shell has one too.", "What a shell has below the lowest energy that is counted, as in the 2s bands of N, O and F, is left out, so its count can be short.", "Energies are from the valence-band top, and states are counted down to −12 eV. A shell may have gaps between its marks, so its centre is a mean and needn't be a level. Weight in a distant band can pull a mark far out, and the centre too.", "The U lowers the filled states of the shell that it acts on and raises the empty ones, so these figures depend on its size.", "The shares of the highest filled and the lowest empty state are means over any states that are degenerate with them. Those within 0.3 eV can differ, since a flatter band nearby can outweigh that state.", "The rest of the states lies in shells that aren't named, such as most elements' outer s, or in no orbital, as between the atoms. Most metals' empty p shells aren't projected on, so their neighbours' counts and shares take in part of that weight.", "The empty d shell of Ca is projected on for the shares, and not for the counts.", "The d shell of Ca is wide enough to take in part of the neighbours' states, so its weight in the filled states can be too high.", "These states are calculated without spin–orbit coupling, which would split Po 6p.", "The remaining notes are on the crystal's structure and ground state.", "Nearly all the compounds of Po from which the hull is built are copies of like elements' compounds, so a missing competing phase is likelier than usual.", "In our tests on ten oxides and oxychlorides of divalent Cu, the gap in r²SCAN with a U missed measured ones by 0.4 eV on average, and was from 1.0 too narrow to 0.4 too wide.", "r²SCAN+U can choose the wrong magnetic order, or give one to a crystal that really has none."], "caution": "The crystal's structure or ground state is in some doubt; see the notes after the results.", "structure": {"cell": {"a": 5.449, "b": 7.457, "c": 8.908, "alpha": 70.82, "beta": 77.97, "gamma": 78.63}, "sites": [["Ca", "2i", 0.1865, 0.0931, 0.595], ["Cu", "1a", 0, 0, 0], ["Po", "2i", 0.3712, 0.5894, 0.6516], ["Po", "2i", 0.3912, 0.1793, 0.1002], ["Cl", "2i", 0.1512, 0.5882, 0.1275], ["O", "2i", 0.0868, 0.0461, 0.1815], ["O", "2i", 0.1567, 0.806, 0.5311], ["O", "2i", 0.3236, 0.3933, 0.5279], ["O", "2i", 0.3413, 0.0589, 0.8814], ["O", "2i", 0.4634, 0.1672, 0.3229]], "relaxed_in": "r²SCAN+U (U = 3 eV on Cu)", "starting_structure": "a guess, made by putting other elements into another crystal's structure, with its cell estimated from like compounds, by learned potentials and a fit to DFT's volumes"}, "values": {"filled_shells": {"Cu 3d": {"electrons_per_atom": 9.2, "centre_eV": -3.23, "lower_mark_eV": -5.3, "upper_mark_eV": -1.1}, "Po 6p": {"electrons_per_atom": 1.8, "centre_eV": -4.08, "lower_mark_eV": -5.6, "upper_mark_eV": -1.9}, "Cl 3p": {"electrons_per_atom": 5.7, "centre_eV": -1.71, "lower_mark_eV": -3.4, "upper_mark_eV": -0.8}, "O 2p": {"electrons_per_atom": 5.0, "centre_eV": -2.35, "lower_mark_eV": -4.9, "upper_mark_eV": -0.8}}, "shares_within_0.3_eV_of_the_valence_band_top_percent": {"O 2p": 74, "Cu 3d": 19, "Po 6p": 2, "Cl 3p": 1, "Ca 3d": 1, "the rest": 4}, "shares_within_0.3_eV_of_the_conduction_band_bottom_percent": {"Cu 3d": 59, "O 2p": 26, "Po 6p": 7, "Cl 3p": 1, "Ca 3d": 1, "the rest": 6}, "shares_of_the_highest_filled_state_percent": {"O 2p": 73, "Cu 3d": 19, "Cl 3p": 2, "Po 6p": 2, "the rest": 4}, "shares_of_the_lowest_empty_state_percent": {"Cu 3d": 57, "O 2p": 25, "Po 6p": 9, "Ca 3d": 1, "the rest": 7}}, "ground_state": {"method": "r²SCAN+U", "program": "our DFT code", "energy_above_hull_meV_per_atom": 0, "magnetic_order": "antiferromagnetic"}, "notes_on_the_results": {"notes": ["The remaining notes are on the crystal's structure and ground state.", "The electrons with a U may settle in several states, and this is the lowest that a search found in this cell."]}, "run_times": {"this_property": ["Our DFT code, r²SCAN+U single point with density of states, 2 runs (38 atoms, 36 k-points, 336-point k-mesh for the density of states, spin-polarised): 6.5 to 9.0 min each on 16 vCPUs (Intel Xeon).", "Of these, the runs added for the analysis of the shells (methods run: r²SCAN+U) used 2.4 vCPU-hours.", "Of these, the runs added for the analysis of the band edges (methods run: r²SCAN+U) used 1.7 vCPU-hours.", "A calculation may also rest on runs that weren't added for it."]}}